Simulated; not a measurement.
{"formula": "Ba2RhCuZn6", "space_group": "Fm-3m", "property": "orbital make-up of the electronic states", "method": {"name": "r²SCAN, with Löwdin's projections of the states", "program": "our DFT code", "known_error": "In our tests on 61 crystals, our DFT code and VASP agreed within 0.05 eV on a centre and 1 point on a share nine times in ten, but another choice of orbitals often changes a share by 10 to 60% of itself, and typically moves a centre by 0.1 eV, or by 0.3 for an early metal's d and 0.7 for a metal's p."}, "notes": ["Our DFT code projects the states on free atoms' orbitals, made orthogonal by Löwdin's method, and our own script averages over energy, so counts and shares are approximate.", "A shell's centre is the mean energy of the middle 80% of its filled states, over all its element's atoms, and its marks are the means around their 10% and 90% points. Its count includes its share of the bonds, so a formally empty shell has one too.", "In our tests against measurement (in arXiv:1505.05245 and arXiv:2007.11150), r²SCAN put the d states of Zn and Cd 1.6 to 3.2 eV too high.", "Energies are from the Fermi level, and states are counted down to −12 eV, or −17 for Ba 5p and Zn 3d. A shell may have gaps between its marks, so its centre is a mean and needn't be a level. Weight in a distant band can pull a mark far out, and the centre too.", "Densities of states are of both spins, and are converged to about 5%, except beside narrow peaks and in dips. Those at the Fermi level are averaged over about 0.1 eV, so beside a steep edge they take in its tail.", "The rest of the states lies in shells that aren't named, such as most elements' outer s, or in no orbital, as between the atoms. Most metals' empty p shells aren't projected on, so their neighbours' counts and shares take in part of that weight.", "The empty d shell of Ba is projected on for the shares, and not for the counts.", "The d shell of Ba is wide enough to take in part of the neighbours' states, so its weight at the Fermi level can be too high.", "These states are calculated without spin–orbit coupling, which would split Ba 5p."], "structure": {"cell": {"a": 9.623}, "sites": [["Ba", "8c", 0.25, 0.25, 0.25], ["Rh", "4a", 0, 0, 0], ["Cu", "4b", 0.5, 0.5, 0.5], ["Zn", "24e", 0.253, 0, 0]], "relaxed_in": "r²SCAN", "starting_structure": "a calculated one from the Alexandria database"}, "values": {"filled_shells": {"Ba 5p": {"electrons_per_atom": 6.0, "centre_eV": -14.21, "lower_mark_eV": -14.3, "upper_mark_eV": -14.1}, "Rh 4d": {"electrons_per_atom": 8.9, "centre_eV": -2.65, "lower_mark_eV": -4.4, "upper_mark_eV": -1.9}, "Cu 3d": {"electrons_per_atom": 9.8, "centre_eV": -3.71, "lower_mark_eV": -4.4, "upper_mark_eV": -3.2}, "Zn 3d": {"electrons_per_atom": 10.0, "centre_eV": -7.37, "lower_mark_eV": -7.6, "upper_mark_eV": -7.2}}, "states_at_the_fermi_level_per_eV_per_atom": 0.3, "mean_states_per_eV_per_atom_in_ranges_from_the_fermi_level": {"−1.5 to 0 eV": 0.32, "−0.3 to 0 eV": 0.23, "0 to 0.3 eV": 0.63, "0 to 1.5 eV": 0.5}, "shares_at_the_fermi_level_percent": {"Ba 5d": 58, "Rh 4d": 12, "Cu 3d": 1, "Zn 3d": 1, "the rest": 28}, "states_at_the_fermi_level_per_eV_per_atom_of_its_element": {"Ba 5d": 0.89, "Rh 4d": 0.35, "Cu 3d": 0.038, "Zn 3d": 0.005}}, "ground_state": {"method": "r²SCAN", "program": "our DFT code", "energy_above_hull_meV_per_atom": 56, "magnetic_order": "none"}, "notes_on_the_results": {"notes": ["Within 1.5 eV of the Fermi level the density of states, per eV and atom and averaged over about 0.1 eV, is highest (0.92) at +0.30 eV. It stays above half of that from +0.08 to +0.53 eV. Within 1.5 eV of the Fermi level it is lowest (0.18) at +0.75 eV."]}, "run_times": {"this_property": ["Our DFT code, r²SCAN single point with density of states, 2 runs (10 atoms, 7×7×7 k-mesh, 12×12×12 k-mesh for the density of states): 39 to 40 s each on 4 vCPUs (AMD EPYC).", "Of these, the runs added for the analysis of the shells (methods run: r²SCAN) used 2.6 vCPU-minutes.", "Of these, the runs added for the analysis of the Fermi level (methods run: r²SCAN) used 2.7 vCPU-minutes.", "A calculation may also rest on runs that weren't added for it."]}}